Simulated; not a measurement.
{"formula": "MoPd", "space_group": "Pmma", "property": "orbital make-up of the electronic states", "method": {"name": "r²SCAN, with Löwdin's projections of the states", "program": "our DFT code", "known_error": "In our tests on 61 crystals, our DFT code and VASP agreed within 0.05 eV on a centre and 1 point on a share nine times in ten, but another choice of orbitals often changes a share by 10 to 60% of itself, and typically moves a centre by 0.1 eV, or by 0.3 for an early metal's d and 0.7 for a metal's p."}, "notes": ["Our DFT code projects the states on free atoms' orbitals, made orthogonal by Löwdin's method, and our own script averages over energy, so counts and shares are approximate.", "A shell's centre is the mean energy of the middle 80% of its filled states, over all its element's atoms, and its marks are the means around their 10% and 90% points. Its count includes its share of the bonds, so a formally empty shell has one too.", "Energies are from the Fermi level, and states are counted down to −12 eV, or −17 for Mo 4d. A shell may have gaps between its marks, so its centre is a mean and needn't be a level. Weight in a distant band can pull a mark far out, and the centre too.", "Densities of states are of both spins, and are converged to about 5%, except beside narrow peaks and in dips. Those at the Fermi level are averaged over about 0.1 eV, so beside a steep edge they take in its tail.", "The rest of the states lies in shells that aren't named, such as most elements' outer s, or in no orbital, as between the atoms. Most metals' empty p shells aren't projected on, so their neighbours' counts and shares take in part of that weight."], "values": {"filled_shells": {"Mo 4d": {"electrons_per_atom": 5.2, "centre_eV": -2.47, "lower_mark_eV": -5.3, "upper_mark_eV": -0.5}, "Pd 4d": {"electrons_per_atom": 9.1, "centre_eV": -3.85, "lower_mark_eV": -5.5, "upper_mark_eV": -1.7}}, "states_at_the_fermi_level_per_eV_per_atom": 0.75, "mean_states_per_eV_per_atom_in_ranges_from_the_fermi_level": {"−1.5 to 0 eV": 0.98, "−0.3 to 0 eV": 0.78, "0 to 0.3 eV": 0.7, "0 to 1.5 eV": 0.73}, "shares_at_the_fermi_level_percent": {"Mo 4d": 63, "Pd 4d": 28, "the rest": 9}, "states_at_the_fermi_level_per_eV_per_atom_of_its_element": {"Mo 4d": 0.96, "Pd 4d": 0.42}}, "structure": {"cell": {"a": 4.454, "b": 2.716, "c": 4.95}, "sites": [["Mo", "2e", 0.25, 0, 0.1579], ["Pd", "2f", 0.25, 0.5, 0.6583]], "relaxed_in": "r²SCAN", "starting_structure": "a calculated one from the Alexandria database"}, "ground_state": {"method": "r²SCAN", "program": "our DFT code", "energy_above_hull_meV_per_atom": 73, "magnetic_order": "none"}, "notes_on_the_results": {"notes": ["Within 1.5 eV of the Fermi level the density of states, per eV and atom and averaged over about 0.1 eV, is highest (1.38) at −1.00 eV. Within 1.5 eV of the Fermi level it is lowest (0.65) at +0.45 eV."]}, "run_times": {"this_property": ["Our DFT code, r²SCAN single point with density of states (4 atoms, 728 k-points, 4,680-point k-mesh for the density of states): 42 s on 4 vCPUs (Intel Xeon)."]}}